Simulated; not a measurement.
{"formula": "Y11Mg9Pd4", "space_group": "Cmmm", "property": "electric field gradients and quadrupole couplings", "method": {"name": "r²SCAN", "program": "our DFT code", "known_error": "In our tests on 74 crystals, none a known magnet or with a U, 83 quadrupole couplings lay typically 10% from the measured ones, but small ones can be far off, and in four salts with nearly degenerate d orbitals Fe's Mössbauer splittings were mostly 1.6 to 3 times too large."}, "notes": ["The gradients are for atoms at rest. Vzz is the tensor's principal value of largest size. A coupling is the size of eQVzz/h, for the isotope's tabulated quadrupole moment Q (Stone, IAEA, INDC(NDS)-0833, 2021). A site's number counts its element's sites in the structure's order.", "The gradient at Pd is what is left of large parts that cancel. In our repeats of gradients over 0.3 × 10²¹ V/m² that passed our other checks, our DFT code's and VASP's sizes differed by over a quarter at 3 of 36 sites of Pd and 12 of 55 of Pt.", "The gradients are those of the magnetic state, whose order, uneven filling of the orbitals or slight distortion can give a site a gradient or an asymmetry that the structure's symmetry forbids. Where it makes a site's atoms differ, the largest is given. An NQR line leaves out the hyperfine field of that order, which would split it."], "caution": "Some of these results are doubtful; see the notes after them.", "values": {"sites": {"Y1": {"Vzz_1e21_V_per_m2": 3.6, "asymmetry": 0.78}, "Y2": {"Vzz_1e21_V_per_m2": 4.72, "asymmetry": 0.64}, "Y3": {"Vzz_1e21_V_per_m2": -0.41, "asymmetry": 0.19}, "Y4": {"Vzz_1e21_V_per_m2": 4.76, "asymmetry": 0.33}, "Y5": {"Vzz_1e21_V_per_m2": 3.11, "asymmetry": 0.55}, "Mg1": {"Vzz_1e21_V_per_m2": 0.89, "asymmetry": 0.21, "Vzz_axis": "along c", "isotope": "25Mg", "quadrupole_coupling_size_MHz": 4.28, "highest_NQR_line_MHz": 1.27}, "Mg2": {"Vzz_1e21_V_per_m2": -0.51, "asymmetry": 0.74, "Vzz_axis": "along b (towards a neighbouring Pd)", "isotope": "25Mg", "quadrupole_coupling_size_MHz": 2.46, "highest_NQR_line_MHz": 0.68}, "Mg3": {"Vzz_1e21_V_per_m2": -0.35, "asymmetry": 0.83, "Vzz_axis": "at 25° to its shortest bond (to Pd)", "isotope": "25Mg", "quadrupole_coupling_size_MHz": 1.7, "highest_NQR_line_MHz": 0.461}, "Pd": {"Vzz_1e21_V_per_m2": 10.3, "asymmetry": 0.49, "isotope": "105Pd", "quadrupole_coupling_size_MHz": 164, "highest_NQR_line_MHz": 47.1}}}, "structure": {"cell": {"a": 14.793, "b": 22.47, "c": 3.675}, "sites": [["Y", "2a", 0, 0, 0], ["Y", "4g", 0.3083, 0, 0], ["Y", "4i", 0, 0.1573, 0], ["Y", "4i", 0, 0.3715, 0], ["Y", "8p", 0.246, 0.1692, 0], ["Mg", "2c", 0.5, 0, 0.5], ["Mg", "8q", 0.1057, 0.2606, 0.5], ["Mg", "8q", 0.1459, 0.0711, 0.5], ["Pd", "8q", 0.1491, 0.4, 0.5]], "relaxed_in": "r²SCAN", "starting_structure": "a guess, made by putting other elements into another crystal's structure, and relaxing or resizing it with learned potentials"}, "ground_state": {"method": "r²SCAN", "program": "our DFT code", "energy_above_hull_meV_per_atom": 0, "magnetic_order": "ferromagnetic", "kind_of_order_is_decided_in_this_method": false}, "notes_on_the_results": {"notes": ["At Y1, Y2, Y3, Y4, Y5 and Pd, a coarser mesh of k-points may change the gradient by up to a quarter, or by 0.04 × 10²¹ V/m² where it is small.", "Where the asymmetry is near 1, Vzz's sign and axis say little.", "The remaining notes are on the crystal's structure and ground state.", "The magnetic order is undecided, since the lowest states are too close to rank with confidence. DFT often gives a metal weak moments that the real one lacks, so this one's may not be real."]}, "run_times": {"this_property": ["Our DFT code, r²SCAN single point with electric field gradients, 2 runs (24 atoms, spin-polarised): 78 s (288 k-points) and 1.8 min (168 k-points) on 16 vCPUs."]}}